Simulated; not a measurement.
{"formula": "Y7Ni2Te2", "space_group": "Imm2", "property": "magnetic ground state among collinear orders", "method": {"name": "r²SCAN", "program": "dft", "known_error": "On metals with no moment on V to Ni or in an f shell in our tests, it told rightly whether a magnet has a net moment or is an antiferromagnet in 4 of 7, gave moments to 7 of 18 that have no magnetic order, and made weak magnets' moments several times too large. Its competing phases and elements may have used any of our builds. Put on one zero, their energies agreed within 0.13 meV per atom in nine of ten, but about one magnetic run in fifty ended in another state."}, "notes": ["The moments are spins alone, and a site's is that within a sphere whose radius is about 0.4 of its atom's shortest bond.", "A label such as Y1 counts that element's sites, in the structure's order.", "The values with spin–orbit coupling rest on a further run, with no atom moved and the spins started along c. All the others leave it out.", "The polarisation is averaged over about 0.1 eV."], "caution": "Some of these results are doubtful; see the notes after them.", "structure": {"cell": {"a": 3.87, "b": 15.625, "c": 9.706}, "sites": [["Y", "2a", 0, 0, 0], ["Y", "4d", 0, 0.1305, 0.416], ["Y", "4d", 0, 0.3134, 0.6157], ["Y", "4d", 0, 0.3549, 0.2711], ["Ni", "4d", 0, 0.2394, 0.9245], ["Te", "2a", 0, 0, 0.6633], ["Te", "2b", 0, 0.5, 0.7607]], "relaxed_in": "r²SCAN", "starting_structure": "a calculated one, made by putting other elements into a structure from the Materials Project or the Crystallography Open Database and relaxing it with the learned potential PET-OMat"}, "values": {"magnetic_order": "ferromagnetic", "kind_of_order_is_decided_in_this_method": false, "net_moment_μB_per_formula_unit": 0.91, "magnetisation_T": 0.036, "site_moments_μB": {"Y1": 0.05, "Y2": 0.06, "Y3": 0.06, "Ni": 0.03}, "spin_polarisation_at_fermi_level_percent": 18, "with_spin_orbit": {"net_spin_moment_μB_per_formula_unit": 0.87}, "without_it_on_the_same_k_points": {"net_spin_moment_μB_per_formula_unit": 0.87}, "list_of_orders": [{"order": "parallel spins", "energy_meV_per_magnetic_atom": 0}, {"order": "no moments", "energy_meV_per_magnetic_atom": 5.9}]}, "ground_state": {"method": "r²SCAN", "program": "dft", "energy_above_hull_meV_per_atom": 0}, "notes_on_the_results": {"notes": ["By their coarse meshes of k-points, the list's energies can be several meV off.", "The magnetic order is undecided, since the lowest states are too close to rank with confidence. One of them has no moments, and the values are for another. The pairs that Te bridges at over 140° are Y–Te–Y at 6.07 Å (141°). DFT often gives a metal weak moments that the real one lacks, so this one's may not be real.", "No state is clearly lower than this one, of those found from eight collinear starts. The list's distances and energies, per magnetic atom, are from rougher runs with fewer k-points, on the structure relaxed from parallel spins. With the two compared states relaxed and with the full k-points, the best other state lies 2.7 meV per magnetic atom higher. One rougher run, whose opposed spins are slight within the atomic spheres, ended 0.3 meV per magnetic atom below parallel spins, and isn't counted among the other states. The atoms that count as magnetic here are 5/7 of the Y and all of the Ni."]}}